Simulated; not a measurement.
{"property": "capture of carriers at a defect's level", "host": "α-Al₂O₃", "formula": "Al2O3", "space_group": "R-3c", "defect": "a vacancy of Al", "symbol": "v_Al", "level": "(0/-1)", "series": ["Capture at the levels of v_Al in α-Al₂O₃", "Capture at the (0/-1) level of v_Al in α-Al₂O₃, alone and with a neighbouring defect", "Capture at the (0/-1) level of defects on a site of Al in α-Al₂O₃", "Capture at the (0/-1) level of a vacancy on a cation's site, in several hosts"], "method": "Every value is calculated by DFT, and not measured, in our plane-wave PAW DFT code. Each is under its method's name: the screened hybrid HSE06; DD-r²SCAN, which is r²SCAN with a share of 1/ε∞ = 0.322 of unscreened exact exchange; the middle-range hybrid HISS; or plain r²SCAN, whose gap is too narrow. The cell has 190 sites, on r²SCAN's lattice, with one mean-value k-point and smooth cutoffs centred on 510 eV (HSE06 and HISS) and 540 eV (DD-r²SCAN and r²SCAN). Each charge's start came from a search of many sites, shapes and spins in r²SCAN and HSE06, on an earlier build. HSE06 relaxed those starts. To find two states that a downhill path joins, one charge's structure is then given the other charge and relaxed. Each method relaxed both states at those spins, and followed each along the line through the minima, with closed shells kept unpolarised. Lower electronic states were searched for at both minima's structures, and not at the other points. The points take a looser SCF tolerance than the default, which moved a test's energy by under 0.2 meV. Where the carrier leaves its orbital on the defect, the difference of the two curves is extended as a straight line. Levels have Kumagai and Oba's correction (Phys. Rev. B 89, 195205), and count from that method's own band edges. The ions beyond the cell are added, as a second vibration that a point charge displaces, to the relaxation energies, Huang–Rhys factors, light, barriers and cross-sections. Cross-sections follow Alkauskas, Yan and Van de Walle (Phys. Rev. B 90, 075202), on each method's anharmonic curves. All take HSE06's electron–phonon coupling with the bands within 26 meV of the edge, uncorrected for the cell's charge, and a point charge's Sommerfeld factor at HSE06's harmonic mean mass. That analysis is by our own code. There is no spin–orbit coupling, dispersion term, vibrational entropy or narrowing of the gap by vibrations.", "lab_check": {"result": "This kind missed most of the marks that were set before it was compared with measurements. Only its levels passed. The figures are HSE06's, mostly for Si, Ge and GaN, and no gate oxide or silicon nitride was checked.", "levels": "Passed in HSE06 and DD-r²SCAN, and missed in the other two. 55 of 57 were found, and missed by 0.13 eV on average (10% of the gap), and by up to 0.67. DD-r²SCAN's missed by 0.13, HISS's by 0.18 and r²SCAN's by 0.28. Differences within a host missed by 0.14 eV, which is 90% of their mean size, though those over 0.2 eV had the right sign in 93% of pairs. The only three in oxides (Ga₂O₃ and ZnO) were all about 0.4 eV too shallow (34 to 71% of their depth). HSE06's gaps of GaN and AlN are 8% too narrow, and the other hybrids' 5 to 16% too wide. Oxides' gaps may be further off.", "relaxation_energies": "Missed. 20 were too large by 0.17 eV on average (53% of the measured mean), as an offset and not a factor, and the other hybrids' were larger still. In GaN about 0.07 eV of that comes from how the measured ones are defined. Changes within a host were good to 28%, and those over 0.1 eV had the right sign in 96% of pairs. Ten phonon energies were 37% too low, largely as they leave out the ions beyond the cell.", "light": "Missed. All 16 energies were too low, by 0.45 eV on average (17%; DD-r²SCAN's missed by 12% and HISS's by 11%) and by up to 1.3 in ZnO, though changes over 0.2 eV within a host all had the right sign. Ten widths in GaN were within 11% on average, but their order was unreliable.", "cross_sections": "Missed badly. 30 of 44 got a value. The 16 that release under three times their relaxation energy were off by a median factor of 10, and by up to 10⁵. The other 14 were off by a median factor of about 6,000, and by up to 10¹⁰ or more, nearly all too low, as were all 7 at attractive centres.", "barriers": "Missed. The cross-sections' own had a value for only 11, which missed by 0.02 eV on average, or as much as their size. Of the 16 classical barriers on the curves, 8 were under 0.1 eV, and the rest were 0.12 to 2.3 eV. So a high barrier or a small cross-section here doesn't show that the real capture is slow."}, "known_error": "A random sample, of 69 levels of 25 defects, was repeated in HSE06 in a cell about twice as large, at one k-point. In gaps over 2 eV the levels moved by 0.3% of the gap on average, the relaxation energies by 1.5% of their mean and the barriers by 5% of theirs. In narrower gaps those were 1.3%, 7% and 27%, the last mostly in a few cases. Cross-sections typically moved under twofold, but at worst by over 10⁵ (in Ge). By the later, fuller set of those repeats, about one in nine distances between the minima, and one in seven Huang–Rhys factors, moved by 10% or more. Searching 26 crossings in all coordinates changed their barriers by about 20% of their mean, and lowered 5 by over 0.1 eV. In a small cell, VASP's HSE06 repeated 172 sums of the two relaxation energies to 0.3% of their mean in the wider gaps, and to 0.5% in the narrower. In one more it ended in another electronic state, and was 55% higher. A barrier that rests on an extended curve is rough. Searching 61 defects again, with three times the random moves, found a lower state at 7 of their 183 stable charges (4%).", "definitions": "Q is the mass-weighted distance along the straight line from the higher charge's minimum (x = 0) to the lower's (x = 1). A charge's relaxation energy is its energy at the other's structure above its own minimum. Its phonon energy is from the cell's curvature along Q about that minimum, and its Huang–Rhys factor counts the phonons in its relaxation. A barrier on the curves is the least classical energy at which the two states meet, with the carrier at its band's edge. Tunnelling or a crossing off the line can make a real activation energy far lower, and a repulsive centre's field adds to it. Marcus's is (released − λ)²/4λ, for the mean relaxation energy λ, where the two are within twofold. A capture is inverted if it releases more than the final charge's relaxation energy. Light's energies are vertical ones, between the level and that band's edge. They're given where they lie in the gap and both charges keep the carrier on the defect, and don't show that it glows. A width is at half height, for a Gaussian. It takes one vibration along the line for all those in the cell, and so is narrower than they would give wherever soft and stiff ones both take part. A cross-section is for direct capture by many phonons alone, into one final structure, and is the coefficient over √(3kT/m), with the density-of-states mass. It leaves out capture through excited or hydrogen-like states, other vibrations, Auger capture and light, so a real one can be far larger. The carrier is taken to be in its band, though many oxides trap holes by themselves. A host's atom between the sites, with an empty site beside it, has sometimes just swung aside by about 1 Å, with its bonds whole. A small v is a vacancy.", "notes_with_values_in_HSE06_unless_they_name_another_method": ["Some of these results are doubtful; see the notes after them."], "band_gap_eV": {"HSE06": 8.11, "DD-r²SCAN": 10.15, "HISS": 9.45, "r²SCAN": 7.15}, "level_above_valence_band_eV": {"HSE06": 1.52, "DD-r²SCAN": 2.6, "HISS": 2.06, "r²SCAN": 0.79}, "distance_between_the_minima_u½Å": {"HSE06": 1.5, "DD-r²SCAN": 1.59, "HISS": 1.59, "r²SCAN": 0.78}, "longest_move_of_an_atom_Å": {"HSE06": 0.15, "DD-r²SCAN": 0.17, "HISS": 0.17, "r²SCAN": 0.05}, "part_of_each_relaxation_energy_from_ions_beyond_the_cell_eV": 0.39, "states": [{"charge": 0, "net_spin_μB": 3, "structure_in_HSE06": "A 6-fold site of Al is empty.", "relaxation_energy_eV": {"HSE06": 1.12, "DD-r²SCAN": 1.57, "HISS": 1.57, "r²SCAN": 0.6}, "phonon_energy_meV": {"HSE06": 60, "DD-r²SCAN": 64, "HISS": 64, "r²SCAN": 55}, "Huang_Rhys_factor": {"HSE06": 16.0, "DD-r²SCAN": 22.0, "HISS": 22.0, "r²SCAN": 7.4}}, {"charge": -1, "net_spin_μB": 2, "structure_in_HSE06": "A 6-fold site of Al is empty.", "relaxation_energy_eV": {"HSE06": 1.05, "DD-r²SCAN": 1.52, "HISS": 1.51, "r²SCAN": 0.65}, "phonon_energy_meV": {"HSE06": 61, "DD-r²SCAN": 66, "HISS": 66, "r²SCAN": 58}, "Huang_Rhys_factor": {"HSE06": 14.0, "DD-r²SCAN": 21.0, "HISS": 20.0, "r²SCAN": 8.0}}], "electron_capture": {"reaction": "v_Al(0) + e⁻ → v_Al(-1)", "centre": "neutral", "energy_released_eV": {"HSE06": 6.6, "DD-r²SCAN": 7.55, "HISS": 7.39, "r²SCAN": 6.36}, "barrier_rests_on_an_extended_curve_in": "DD-r²SCAN and HISS", "barrier_on_the_curves_eV": {"HSE06": "not found, as the level stops moving", "DD-r²SCAN": "over 2.5", "HISS": "over 2.5", "r²SCAN": "over 2.5"}, "Marcus's_barrier_eV": {"HSE06": "over 2.5", "DD-r²SCAN": "over 2.5", "HISS": "over 2.5", "r²SCAN": "over 2.5"}, "emitted_light_eV": {"HSE06": 5.54, "DD-r²SCAN": 6.04, "HISS": 5.88, "r²SCAN": 5.71}, "its_width_at_0_K_eV": {"HSE06": 0.55, "r²SCAN": 0.57}, "absorbed_light_that_frees_the_carrier_eV": {"HSE06": 7.71, "DD-r²SCAN": 9.13, "HISS": 8.96, "r²SCAN": 6.96}, "direct_multiphonon_cross_section_at_300_K_cm²": {"DD-r²SCAN": "under 1e-24", "HISS": "under 1e-24", "r²SCAN": "under 1e-24"}, "in_HSE06": {"coupling_eV_per_u½Å": 0.017, "coupling_taken_at": "v_Al(0)", "Sommerfeld_factor_at_300_K": 1.0}}, "hole_capture": {"reaction": "v_Al(-1) + h⁺ → v_Al(0)", "centre": "attractive", "energy_released_eV": {"HSE06": 1.52, "DD-r²SCAN": 2.6, "HISS": 2.06, "r²SCAN": 0.79}, "barrier_rests_on_an_extended_curve_in": "HSE06, DD-r²SCAN, HISS and r²SCAN", "barrier_on_the_curves_eV": {"HSE06": 0.03, "HISS": 0.05, "r²SCAN": 0.02}, "Marcus's_barrier_eV": {"HSE06": 0.04, "DD-r²SCAN": 0.18, "HISS": 0.04, "r²SCAN": 0.01}, "emitted_light_eV": {"HSE06": 0.4, "DD-r²SCAN": 1.02, "HISS": 0.49, "r²SCAN": 0.19}, "its_width_at_0_K_eV": {"DD-r²SCAN": 0.74}, "absorbed_light_that_frees_the_carrier_eV": {"HSE06": 2.57, "DD-r²SCAN": 4.11, "HISS": 3.57, "r²SCAN": 1.44}, "doubts_on_the_cross_section": "The coupling along the line is very weak, as it is where symmetry forbids it, so other vibrations, or a band just past the edge, may carry the capture. An attractive centre often captures much faster through its hydrogen-like states.", "direct_multiphonon_cross_section_at_300_K_cm²": {"HSE06": 3.8e-16, "DD-r²SCAN": 1.6e-17, "HISS": 2.7e-16, "r²SCAN": 1.9e-16}, "its_range_among_the_hybrids_in_decades": 1.4, "in_HSE06": {"coupling_eV_per_u½Å": 0.0027, "coupling_taken_at": "v_Al(0)", "Sommerfeld_factor_at_300_K": 15.0, "coefficient_at_300_K_cm³_per_s": 3.1e-09, "cross_section_cm²": {"150 K": 7.4e-16, "450 K": 2.7e-16}, "its_activation_energy_near_300_K_eV": -0.02}}, "agreement_between_methods": {"the_level_lies": {"in the gap's lower half": "HSE06, DD-r²SCAN, HISS and r²SCAN"}, "the_lower_barrier_on_the_curves_is": {"the hole's": "DD-r²SCAN, HISS and r²SCAN"}, "the_electron's_capture_is": {"inverted": "HSE06, DD-r²SCAN, HISS and r²SCAN"}, "the_hole's_capture_is": {"inverted": "HSE06, DD-r²SCAN, HISS and r²SCAN"}, "range_of_λ_among_the_hybrids_as_percent_of_its_mean": 33}, "atoms_in_HSE06": {"orbital_that_takes_the_carrier": "By Löwdin's projections at x = 0.5 and one k-point, which can make like atoms differ, it has 50% on O1 (mostly p), 10% on O7 (mostly p), 6% on O2 (mostly p) and 6% on O3 (mostly p), and 4% on the half of the atoms that is furthest from the defect.", "bonds_and_near_distances_that_change_most_Å_from_0_to_-1": ["O2–O1 3.262 → 3.126", "O9–Al2 1.901 → 2.026", "Al1–O8 1.864 → 1.983", "Al2–O1 1.869 → 1.769", "Al1–O1 1.940 → 1.840", "O3–O1 3.262 → 3.163", "Al4–O7 1.903 → 1.813", "Al3–O1 1.933 → 1.845", "O6–O1 4.108 → 4.038"], "shortest_distances_between_a_vacancy's_neighbours_Å": ["O–O 2.67 → 2.67 (2.53 in the perfect crystal)", "O–O 2.67 → 2.67 (2.53 in the perfect crystal)", "O–O 2.67 → 2.68 (2.53 in the perfect crystal)", "O–O 2.81 → 2.81 (2.62 in the perfect crystal)", "O–O 2.81 → 2.82 (2.62 in the perfect crystal)", "O–O 2.82 → 2.83 (2.62 in the perfect crystal)"], "columns": "atom | place at x = 0, in Å from the defect's middle | move to x = 1, in Å | moments at x = 0 and 1, in μB | Bader charges likewise", "nearest_atoms": ["O1 | -1.88 -0.12 0.86 | 0.12 -0.03 0.04 | 0.72 0.04 | -1.06 -1.67", "O2 | 1.05 -1.57 0.86 | -0.01 0.01 0.00 | 0.72 0.73 | -1.06 -1.05", "O3 | 0.83 1.69 0.86 | -0.01 -0.01 0.00 | 0.72 0.73 | -1.06 -1.05", "O4 | -0.79 1.32 -1.42 | 0.01 0.01 -0.03 | 0.03 0.01 | -1.69 -1.70", "O5 | -0.75 -1.34 -1.42 | 0.01 0.00 -0.02 | 0.03 0.01 | -1.69 -1.70", "O6 | 1.54 0.02 -1.42 | 0.01 0.00 -0.01 | 0.03 0.02 | -1.69 -1.69", "Al1 | -2.29 -1.38 -0.56 | 0.07 0.09 0.09 | 0.01 0.00 | 2.59 2.59", "Al2 | -2.42 1.45 1.72 | 0.06 -0.11 -0.08 | 0.01 0.00 | 2.59 2.59", "Al3 | -2.40 -1.40 2.21 | 0.00 0.06 -0.07 | 0.01 0.00 | 2.59 2.58", "O7 | -3.81 -1.34 0.85 | -0.07 -0.06 0.01 | 0.14 0.00 | -1.62 -1.72", "O8 | -3.11 -2.87 -1.33 | 0.02 0.01 0.01 | 0.00 0.00 | -1.73 -1.72", "O9 | -3.12 2.65 3.02 | 0.02 -0.01 -0.01 | 0.00 0.00 | -1.73 -1.73", "Al4 | -4.76 -2.76 1.70 | 0.00 0.00 -0.01 | 0.01 0.00 | 2.59 2.59"]}, "curves_in_HSE06": {"columns": "x | Q in u½Å | the cell's energy in eV above its own minimum, of v_Al(0) | of v_Al(-1). Brackets mark a point that the curve leaves out, as one charge's electrons are changing their state there or before it, and a dash one that wasn't obtained.", "points": ["-1.57 | -2.35 | 2.608 | (3.813)", "-1.16 | -1.74 | 1.406 | (2.514)", "-0.77 | -1.15 | 0.607 | 1.616", "-0.39 | -0.58 | 0.151 | 1.041", "0.00 | 0.00 | 0.000 | 0.657", "0.25 | 0.37 | 0.059 | 0.432", "0.50 | 0.75 | 0.225 | 0.219", "0.75 | 1.12 | 0.465 | 0.060", "1.00 | 1.50 | (0.722) | 0.000", "1.39 | 2.08 | (1.092) | 0.159", "1.75 | 2.62 | – | 0.608", "2.13 | 3.18 | – | 1.405", "2.52 | 3.77 | – | 2.605"]}, "host_crystal": {"primitive_cell_Å": ["-4.7596 0.0000 0.0000", "2.3798 -4.1219 0.0000", "-2.3798 1.3740 4.3321"], "supercell_matrix": [[-2, -3, -1], [0, 2, -1], [3, 0, -1]], "nearest_image_Å": 12.7, "means_over_directions_in_r²SCAN": {"optical_permittivity": 3.1, "static_permittivity": 10.1, "mean_longitudinal_optical_phonon_meV": 108}, "masses_of_one_band_and_valley_in_HSE06": {"electron": {"density_of_states": 0.38, "harmonic_mean": 0.38}, "hole": {"density_of_states": 2.1, "harmonic_mean": 0.9}}}, "notes_on_the_results": {"notes_with_values_in_HSE06_unless_they_name_another_method": ["In the search for starts v_Al(0) had another spin within 0.1 eV, so its spin is undecided.", "In HSE06 the level stops moving along the line before it reaches the conduction band. An excited state, which an extended curve may follow, or other motions could still take it there, so this doesn't show that electrons are captured slowly.", "In HSE06 the carrier moves to other atoms on the way to the conduction band, and the curves follow it. Its first orbital might still reach the band.", "In HSE06, DD-r²SCAN and HISS the carrier changes its orbital on the defect between the minima. The curves keep to one orbital, so barriers beyond that change are less sure."]}, "run_times": ["HSE06 relaxation and search for lower electronic states in our DFT code, 3 runs (189 atoms): 22 to 37 s each on one H200.", "HSE06 in our DFT code: both charges' relaxations, the points of both curves, and the searches for lower electronic states (189 atoms): 213 s on one H200.", "HSE06 relaxation of the perfect supercell, and band edges in the primitive cell, in our DFT code (190 atoms): 22 s on one H200.", "HSE06 electron–phonon couplings with the band edges in our DFT code (189 atoms): 137 s on one H200.", "DD-r²SCAN in our DFT code: both charges' relaxations, the points of both curves, and the searches for lower electronic states (189 atoms): 249 s on one H200.", "DD-r²SCAN relaxation of the perfect supercell, and band edges in the primitive cell, in our DFT code (190 atoms): 14 s on one H200.", "HISS in our DFT code: both charges' relaxations, the points of both curves, and the searches for lower electronic states (189 atoms): 231 s on one H200.", "HISS relaxation of the perfect supercell, and band edges in the primitive cell, in our DFT code (190 atoms): 28 s on one H200.", "r²SCAN in our DFT code: both charges' relaxations, the points of both curves, and the searches for lower electronic states (189 atoms): 842 s on 32 vCPUs (Intel Xeon).", "r²SCAN relaxation of the perfect supercell, and band edges in the primitive cell, in our DFT code (190 atoms): 12 s on 32 vCPUs (AMD EPYC)."]}